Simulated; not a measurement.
{"formula": "YScCF2", "space_group": "P3m1", "property": "dielectric response", "method": {"name": "r²SCAN perturbation theory, at 0 K", "program": "dft"}, "notes": ["In our tests on crystals that have gaps under 1.5 eV and no Pb or Bi, the electronic permittivity was up to 40% off.", "The indices and the reflectance, at normal incidence, hold well below the gap and above the vibrations, and the polarisability is by Clausius and Mossotti's relation. A single permittivity is a mean over directions, and the single index and the reflectance follow from the mean electronic permittivity. The principal indices are listed lowest first, and the birefringence is their spread.", "Tensors have x along a and y in the plane of a and b, and a Born tensor is that of the atom at its site's listed position, with a row for each direction of the field. An element's sites are numbered in the structure's order.", "The listed frequencies are harmonic, at Γ and transverse, with each degenerate set given once. Stability away from Γ wasn't calculated.", "The static permittivity is for a cell that keeps its shape, so it leaves out any part from a piezoelectric strain.", "The remaining notes are on the crystal's structure and ground state.", "The gap in r²SCAN is typically 20 to 30% too narrow, by our tests."], "caution": "Some of these results are doubtful; see the notes after them.", "structure": {"cell": {"a": 3.522, "c": 6.194}, "sites": [["Y", "1a", 0, 0, 0], ["Sc", "1b", "1/3", "2/3", 0.4204], ["C", "1c", "2/3", "1/3", 0.2208], ["F", "1a", 0, 0, 0.5801], ["F", "1b", "1/3", "2/3", 0.8148]], "relaxed_in": "r²SCAN", "starting_structure": "a calculated one from the Open Quantum Materials Database"}, "values": {"static_permittivity": 27.1, "electronic_permittivity": 6.43, "ionic_permittivity": 20.7, "refractive_index": 2.54, "principal_refractive_indices": [2.021, 2.756, 2.756], "birefringence": 0.735, "reflectance_below_the_gap": 0.189, "electronic_polarisability_Å3_per_formula_unit": 10.2, "static_permittivity_tensor": [[32.5, 0, 0], [0, 32.5, 0], [0, 0, 16.3]], "electronic_permittivity_tensor": [[7.6, 0, 0], [0, 7.6, 0], [0, 0, 4.09]], "born_charges_e": [{"site": "Y", "mean": 3.63, "tensor": [[3.95, 0, 0], [0, 3.95, 0], [0, 0, 2.97]]}, {"site": "Sc", "mean": 3.53, "tensor": [[3.96, 0, 0], [0, 3.96, 0], [0, 0, 2.69]]}, {"site": "C", "mean": -3.68, "tensor": [[-4.66, 0, 0], [0, -4.66, 0], [0, 0, -1.73]]}, {"site": "F1", "mean": -1.73, "tensor": [[-1.65, 0, 0], [0, -1.65, 0], [0, 0, -1.9]]}, {"site": "F2", "mean": -1.74, "tensor": [[-1.6, 0, 0], [0, -1.6, 0], [0, 0, -2.03]]}], "infrared_active_frequencies_cm-1": [164, 210, 223, 283, 343, 394, 422, 585], "permittivity_that_each_adds": [0.8, 3.8, 11.3, 0.15, 0.1, 4.44, 0.01, 0.13], "other_optical_frequencies_cm-1": [], "highest_polar_longitudinal_frequency_cm-1": 628}, "ground_state": {"method": "r²SCAN", "program": "dft", "energy_above_hull_meV_per_atom": 61, "magnetic_order": "none"}, "notes_on_the_results": {"notes": ["The k-mesh may be coarse for the vibrations. It wasn't refined further, since a small error in their forces would change the static permittivity by under 4%.", "Of the 20.7 that the ions add to the mean permittivity, 11.3 comes from the vibration at 223 cm⁻¹ (kinetic energy 70% F, 14% Y and 12% Sc), 4.44 from that at 394 cm⁻¹ (89% C) and 3.80 from that at 210 cm⁻¹ (73% F and 22% Y). The lowest vibration that adds 0.1 or more is at 164 cm⁻¹ (63% Sc and 34% Y), and adds 0.80. The polar vibrations' mean frequency, weighted by what each adds and taken over inverse squares, is 235 cm⁻¹.", "The lowest optical vibration's kinetic energy is 63% Sc and 34% Y, and the highest one's 92% C."], "on_the_method": {"known_error": "In our tests against measurements, in r²SCAN, electronic permittivities over 5, in transition metals' compounds, were typically 16% too high (12 crystals), and static ones from 20 to 40 were 16% off (20, mostly measured at room temperature)."}}, "run_times": {"this_property": ["r²SCAN DFPT Γ-point phonons, permittivity and Born charges with their ground state (5 atoms, 243 k-points, further k-points of its own for the field's response): 58 s on 4 vCPUs (Intel Xeon)."]}}